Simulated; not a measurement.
{"formula": "LiCa3OsO6", "space_group": "R-3c", "property": "phonon spectrum", "method": {"name": "harmonic phonons by finite displacements in r²SCAN", "program": "The DFT code for the forces and phonopy 4.13 for the interpolation, with our own scripts for the force constants and sums", "known_error": "In our tests of r²SCAN on magnetic insulators, mostly with a U, the highest optical frequency at Γ, without any longitudinal shift, was typically 1% from the measured one and at worst 35% (17 crystals), and the entropy, which lacks the spins' part, up to 22% too low (4)."}, "notes": ["The force constants are from frozen waves at 4 distinct wavevectors, on a superlattice that is at least 12 Å across.", "The LO–TO splitting is from Born charges and ε∞ found by perturbation theory with PBEsol+U, on the crystal as relaxed in PBEsol+U, with a U of 2.5 eV on Os, so the longitudinal modes and the highest frequency are less sure than the rest.", "The sums over the modes are given whether or not the crystal survives to each temperature, and leave out anharmonicity, thermal expansion and the spins' part.", "An instability between the calculated wavevectors could be missed, as could a weak one to a uniform strain.", "The Debye temperature is that of a Debye spectrum with the same mean frequency, and can lie far from the usual one, which rests on the sound waves.", "The dispersion's lines are in the reciprocal axes of the conventional cell, and run from Γ up to the wave that doubles the primitive cell. A point with * is interpolated, which is least sure for the lowest branches, and can make a real mode imaginary. At ζ = 0 the longitudinal modes have their shift for that direction.", "Wavevectors q are in the reciprocal axes of the conventional cell.", "The values leave out spin–orbit coupling.", "The remaining notes are on the crystal's structure and ground state.", "With spin–orbit coupling a gap in r²SCAN is usually too narrow, so it needn't be nearer the real one than the gap without.", "The magnetic orders were compared without spin–orbit coupling, which is strong on Os, and can change which is lowest.", "r²SCAN can choose the wrong magnetic order, or give one to a crystal that really has none."], "caution": "The crystal's structure or ground state is in some doubt; see the notes after the results.", "structure": {"cell": {"a": 9.254, "c": 10.748}, "sites": [["Li", "6a", 0, 0, 0.25], ["Ca", "18e", 0.3542, 0, 0.25], ["Os", "6b", 0, 0, 0], ["O", "36f", 0.0288, 0.1847, 0.3937]], "relaxed_in": "r²SCAN", "starting_structure": "a measured one from the Crystallography Open Database"}, "values": {"has_imaginary_modes": false, "highest_frequency_cm-1": 744, "optical_frequencies_at_gamma_cm-1": [125, 125, 131, 142, 157, 157, 165, 165, 168, 169, 169, 174, 174, 178, 181, 181, 190, 207, 219, 219, 228, 234, 234, 235, 240, 240, 261, 261, 261, 266, 281, 281, 295, 306, 306, 319, 323, 329, 329, 353, 353, 356, 356, 396, 396, 401, 405, 405, 415, 425, 426, 550, 551, 551, 606, 608, 608, 631, 631, 666, 666, 720, 744], "frequencies_at_zone_boundary_cm-1": {"q = (0, 1/2, 1)": [79, 84, 87, 105, 105, 115, 133, 145, 146, 162, 163, 166, 170, 172, 173, 174, 176, 187, 202, 204, 207, 220, 222, 222, 223, 230, 233, 246, 248, 259, 260, 272, 277, 278, 284, 292, 296, 307, 308, 326, 331, 340, 346, 361, 378, 382, 387, 392, 401, 409, 410, 417, 431, 432, 557, 565, 597, 604, 617, 620, 660, 661, 674, 702, 727, 737], "q = (1/2, 0, 1/2)": [81, 81, 90, 90, 122, 122, 132, 132, 159, 159, 164, 164, 165, 165, 182, 182, 187, 187, 200, 200, 207, 207, 211, 211, 227, 227, 240, 240, 246, 246, 266, 266, 275, 275, 295, 295, 308, 308, 327, 327, 331, 331, 354, 354, 383, 383, 388, 388, 407, 407, 412, 412, 430, 430, 569, 569, 582, 582, 619, 619, 650, 650, 692, 692, 732, 732], "q = (0, 0, 3/2)": [95, 95, 111, 111, 111, 111, 136, 136, 153, 153, 153, 153, 178, 178, 178, 178, 191, 191, 194, 194, 194, 194, 230, 230, 230, 230, 236, 236, 246, 246, 246, 246, 279, 279, 305, 305, 315, 315, 315, 315, 348, 348, 348, 348, 354, 354, 404, 404, 404, 404, 407, 407, 424, 424, 591, 591, 591, 591, 637, 637, 670, 670, 670, 670, 733, 733]}, "dispersion_cm-1": {"(ζ, 0, 0)": {"ζ = 0": [0, 0, 0, 125, 125, 131, 142, 157, 157, 165, 165, 168, 169, 174, 174, 177, 178, 181, 181, 190, 207, 219, 219, 228, 234, 235, 240, 240, 250, 261, 261, 266, 275, 281, 295, 296, 306, 306, 319, 323, 329, 350, 353, 356, 356, 370, 396, 401, 405, 405, 415, 425, 426, 429, 550, 551, 567, 606, 608, 631, 631, 666, 666, 700, 720, 744], "ζ = 3/4*": [84, 90, 93, 97, 109, 124, 135, 140, 141, 145, 154, 161, 172, 176, 179, 179, 185, 189, 191, 201, 206, 212, 220, 221, 232, 238, 241, 243, 244, 249, 264, 268, 275, 278, 284, 294, 302, 302, 328, 331, 336, 336, 344, 362, 369, 377, 391, 391, 406, 408, 415, 416, 420, 432, 565, 565, 590, 609, 613, 626, 659, 662, 674, 697, 727, 737], "ζ = 3/2": [79, 84, 87, 105, 105, 115, 133, 145, 146, 162, 163, 166, 170, 172, 173, 174, 176, 187, 202, 204, 207, 220, 222, 222, 223, 230, 233, 246, 248, 259, 260, 272, 277, 278, 284, 292, 296, 307, 308, 326, 331, 340, 346, 361, 378, 382, 387, 392, 401, 409, 410, 417, 431, 432, 557, 565, 597, 604, 617, 620, 660, 661, 674, 702, 727, 737]}, "(ζ, ζ, 0)": {"ζ = 0": [0, 0, 0, 125, 125, 131, 142, 157, 157, 165, 165, 168, 169, 174, 174, 177, 178, 181, 181, 190, 207, 219, 219, 228, 234, 235, 240, 240, 250, 261, 261, 266, 275, 281, 295, 296, 306, 306, 319, 323, 329, 350, 353, 356, 356, 370, 396, 401, 405, 405, 415, 425, 426, 429, 550, 551, 567, 606, 608, 631, 631, 666, 666, 700, 720, 744], "ζ = 1/3*": [69, 74, 97, 111, 114, 123, 132, 143, 143, 156, 164, 166, 167, 174, 176, 181, 183, 185, 198, 200, 205, 207, 216, 223, 223, 240, 241, 244, 247, 249, 259, 272, 275, 278, 292, 298, 298, 304, 309, 327, 337, 344, 344, 355, 371, 378, 390, 397, 404, 406, 417, 417, 430, 430, 558, 566, 582, 606, 614, 618, 649, 666, 674, 703, 725, 740], "ζ = 1/2": [79, 84, 87, 105, 105, 115, 133, 145, 146, 162, 163, 166, 170, 172, 173, 174, 176, 187, 202, 204, 207, 220, 222, 222, 223, 230, 233, 246, 248, 259, 260, 272, 277, 278, 284, 292, 296, 307, 308, 326, 331, 340, 346, 361, 378, 382, 387, 392, 401, 409, 410, 417, 431, 432, 557, 565, 597, 604, 617, 620, 660, 661, 674, 702, 727, 737]}, "(0, 0, ζ)": {"ζ = 0": [0, 0, 0, 125, 125, 131, 143, 157, 157, 165, 165, 168, 169, 169, 174, 174, 178, 181, 181, 190, 209, 219, 219, 228, 234, 234, 235, 240, 240, 261, 261, 263, 266, 281, 281, 306, 306, 319, 323, 329, 329, 353, 353, 356, 356, 373, 396, 396, 401, 405, 405, 415, 426, 436, 551, 551, 606, 608, 608, 631, 631, 666, 666, 679, 720, 744], "ζ = 3/4*": [75, 75, 99, 111, 111, 118, 129, 129, 134, 143, 151, 151, 175, 175, 175, 186, 186, 194, 194, 206, 206, 210, 211, 225, 233, 233, 243, 243, 253, 254, 254, 273, 273, 273, 288, 299, 299, 307, 325, 325, 338, 338, 347, 372, 379, 379, 385, 385, 403, 412, 412, 416, 420, 432, 562, 562, 599, 601, 601, 640, 640, 676, 681, 681, 731, 732], "ζ = 3/2": [95, 95, 111, 111, 111, 111, 136, 136, 153, 153, 153, 153, 178, 178, 178, 178, 191, 191, 194, 194, 194, 194, 230, 230, 230, 230, 236, 236, 246, 246, 246, 246, 279, 279, 305, 305, 315, 315, 315, 315, 348, 348, 348, 348, 354, 354, 404, 404, 404, 404, 407, 407, 424, 424, 591, 591, 591, 591, 637, 637, 670, 670, 670, 670, 733, 733]}}, "density_of_states": {"bin_width_cm-1": 40, "percent_of_modes": [0, 2, 6, 8, 13, 12, 10, 8, 8, 6, 9, 0, 0, 1, 5, 4, 4, 2, 3]}, "mean_frequency_cm-1": 322, "mean_frequency_by_element_cm-1": {"Li": 291, "Ca": 219, "Os": 195, "O": 401}, "debye_temperature_of_the_mean_frequency_K": 618, "widest_gap_cm-1": 114, "branch_groups": [{"branches": 54, "range_cm-1": [0, 436], "kinetic_energy_percent": {"O": 46, "Ca": 33, "Li": 11, "Os": 10}}, {"branches": 10, "range_cm-1": [550, 703], "kinetic_energy_percent": {"O": 93}}, {"branches": 2, "range_cm-1": [720, 744], "kinetic_energy_percent": {"O": 99}}], "zero_point_energy_meV_per_atom": 60.0, "vibrational_free_energy_meV_per_atom": {"50 K": 60, "100 K": 58, "200 K": 49, "298 K": 32, "600 K": -59, "1000 K": -236}, "vibrational_entropy_J_per_K_mol_atoms": {"50 K": 1.0, "100 K": 4.6, "200 K": 13.3, "298 K": 20.6, "600 K": 36.0, "1000 K": 48.3}, "isochoric_heat_capacity_J_per_K_mol_atoms": {"50 K": 2.6, "100 K": 8.6, "200 K": 16.4, "298 K": 20.0, "600 K": 23.4, "1000 K": 24.4}, "isochoric_specific_heat_at_298_K_J_per_g_K": 0.532, "mean_on_site_force_constant_N_per_m": {"Li": 40, "Ca": 126, "Os": 695, "O": 184}, "rms_displacement_along_one_axis_at_298_K_Å": {"Li": 0.146, "Ca": 0.078, "Os": 0.057, "O": 0.092}, "rms_displacement_along_one_axis_at_0_K_Å": {"Li": 0.099, "Ca": 0.047, "Os": 0.026, "O": 0.06}, "rms_displacement_by_axis_at_298_K_Å": {"Li": {"c": 0.106, "perpendicular to c": 0.162}, "Ca": {"c": 0.076, "perpendicular to c": 0.079}, "Os": {"c": 0.055, "perpendicular to c": 0.058}, "O": {"c": 0.09, "perpendicular to c": 0.093}}}, "ground_state": {"method": "r²SCAN", "program": "dft", "energy_above_hull_meV_per_atom": 0, "magnetic_order": "antiferromagnetic"}, "notes_on_the_results": {"notes": ["The optical frequencies at Γ are without the shift of the longitudinal modes, which takes none above the highest.", "The zone's boundary is listed only where a wave doubles the cell. The softest mode there has 75% of its kinetic energy on O and 24% on Ca. O moves furthest.", "The forces are those of its calculated antiferromagnetic order at 0 K.", "The remaining notes are on the crystal's structure and ground state.", "Without a U, the gap in r²SCAN of a compound with moments on an open d shell can be several times too narrow."]}, "run_times": {"this_property": ["r²SCAN single point, 57 runs (spin-polarised): from 14 s (22 atoms, 128 k-points) to 95 s (44 atoms, 64 k-points) on 16 vCPUs, summing to 62 min.", "PBEsol+U single point (22 atoms, 54 k-points, spin-polarised): 13 s on 4 vCPUs (AMD EPYC).", "PBEsol+U single point (22 atoms, 175 k-points, spin-polarised): 11 s on 16 vCPUs (AMD EPYC).", "PBEsol+U relaxation (22 atoms, 54 k-points, spin-polarised, 6 steps): 11 s on 16 vCPUs (AMD EPYC).", "PBEsol+U single point with band energies, 2 runs (22 atoms, 175 k-points, spin-polarised): 12 s (bands at 14 k-points) and 17 s (bands at 47 k-points) on 16 vCPUs (AMD EPYC).", "PBEsol+U DFPT permittivity and Born charges with their ground state (22 atoms, 108 k-points, further k-points of its own for the field's response, spin-polarised): 64 s on 16 vCPUs (AMD EPYC).", "phonopy, phonon spectrum and thermal properties from given force constants (22 atoms): 5 s on 4 vCPUs (AMD EPYC).", "phonopy, phonon density of states from given force constants (22 atoms): 2 s on 4 vCPUs (AMD EPYC).", "phonopy, phonon dispersion from given force constants (22 atoms): 2 s on 4 vCPUs (AMD EPYC).", "Together these used 17 vCPU-hours."]}}